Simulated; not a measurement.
{"material": "amorphous SiO₂/largely crystalline HfO₂ with an oxide layer of 50% Lu and 50% Sc", "family": "dipole layers between amorphous silica and largely crystalline hafnia", "design": {"dopant": "Sc", "codopant": "Lu", "share": 50}, "added_cations_1e14_per_cm2": {"Lu": 3.63, "Sc": 3.63}, "method": "Learned potentials made this structure. NEP89 quenched the two films, and PET-MAD relaxed them, and then, with every mass set to 25 u, melted the middle of the stack at 5000 K, held it at 3200 K for 4.5 ps, cooled it to 1400 K in 9 ps and then to 100 K, and relaxed it. r²SCAN at 500 eV (PAW, Γ point, dipole correction) then relaxed it for up to 12 steps, towards 0.12 eV/Å. Atoms tagged 0 stayed where the potentials put them, and those tagged 2 moved as one body. The undoped stacks' and crystalline oxides' values were calculated beforehand in the DFT code, with the same PAW files. A threshold shift is the vacuum step of a blank, which is the same stack with a layer of HfO₂, less this stack's.", "check_against_measurements": "This method missed its check: for six elements, differences between mean shifts were 0.32 V off, where 0.25 was allowed and predicting no change gives 0.44. That supports a large change's direction, and not its size. The other quantities are unchecked. No measured shift was compared for Lu. Measured with Sc alone, in other stacks: −0.05 V for a whole film of its oxide, with fixed charge taken out (Adachi et al., ECS Transactions 11(4), 157, 2007).", "limits": "There is no silicon channel, gate metal or fixed charge, and the layer was put at the interface by hand. The potentials have no explicit long-range electrostatics. PET-MAD's energies favour large dipoles more than r²SCAN's do, so it probably exaggerates differences between layers. The slab's free faces can set its gap. The melt's height is fixed by an assumed volume for each oxide, which the added thickness mostly repeats.", "note": "This is one small glass. Its step scatters from glass to glass by 0.6 to 1.2 V, depending on the layer, so only the mean of many is a prediction. A state's shares are as the DFT code divides it among the atoms, and another division would give other shares.", "zero_of_the_shifts": "The blank only adds HfO₂ to HfO₂, which should shift nothing, yet its vacuum step lies 0.26 ± 0.05 V from that of the stack with no layer, for an unknown cause. So the zero of these shifts is unsure by about that much, and those from the blank were mostly more negative than the measured ones. This layer's mean shift is negative from the blank and positive from the stack with no layer, so the calculation doesn't show which way it moves a threshold.", "threshold_shift_of_all_cells_V": {"mean": -0.151, "standard_error": 0.079, "cells": 128, "mean_from_the_stack_with_no_layer": 0.113}, "r2SCAN": {"vacuum_step_hafnia_less_silica_eV": -1.784, "slab_gap_eV": 3.686, "highest_filled_state_shares": {"O": 0.93, "Si": 0.0, "Hf": 0.03, "Lu": 0.03, "Sc": 0.01}, "lowest_empty_state_shares": {"O": 0.47, "Si": 0.0, "Hf": 0.53, "Lu": 0.0, "Sc": 0.0}, "threshold_shift_V": 0.265, "largest_force_left_eV_per_angstrom": 0.096, "dopants": {"Lu": {"effective_coordination_number": 5.2, "oxygen_bond_angstrom": 2.215, "share_of_its_oxygens_on_Si": 0.28, "share_of_its_oxygens_on_Hf": 0.72}, "Sc": {"effective_coordination_number": 4.58, "oxygen_bond_angstrom": 2.057, "share_of_its_oxygens_on_Si": 0.47, "share_of_its_oxygens_on_Hf": 0.47}}, "Si_O_Si_bridges": 44, "oxygens_on_one_Si": 9, "O_O_bonds": 0}, "structure_from_the_learned_potentials": {"cell_angstrom": [10.5, 10.5, 29.0], "elements": "O Si O Si O O O Si O O Si Si O O Si Si O Si O Si O O O O O O Si O O Si Si O Si O O O O O O O O O Si O Si Si Si Si O O O O O O O O Si Si O O O O Si Si O O Si O O O O Si O O Hf O Hf O O O O O O O Hf Hf O Hf O O O O O O O O O O O Hf O Hf O O O Hf Hf O Hf O Hf O O O O Hf O O O O O Hf Hf Hf O Hf O Hf O O O O O Hf Hf O Hf Hf Hf O Hf O Hf O O Lu Sc O O O Sc O O Lu Lu O O O Lu Sc O O O Sc", "tags": "10011010111001110001011000111001110010000001100101111000100010110011111012112111111111122212211122222221211122212221212122211111222121122221112211111111111111111111", "positions_angstrom": [[8.669, 6.501, 14.868], [8.084, 5.656, 6.583], [2.458, 1.23, 7.78], [5.298, 0.064, 13.238], [4.011, 6.089, 9.933], [4.621, 7.228, 5.488], [2.181, 2.803, 9.902], [8.967, 0.831, 7.168], [4.126, 7.05, 12.29], [6.877, 8.562, 10.827], [1.432, 1.964, 11.096], [7.81, 8.662, 6.785], [7.625, 8.585, 8.418], [8.55, 6.651, 10.696], [3.081, 6.317, 11.283], [6.884, 9.519, 9.533], [8.011, 5.58, 8.212], [2.859, 3.557, 5.75], [8.404, 7.239, 6.256], [8.421, 8.156, 11.243], [5.014, 1.647, 7.226], [8.638, 8.258, 12.837], [9.281, 4.65, 12.725], [6.356, 9.006, 6.153], [0.539, 3.223, 7.948], [4.599, 8.04, 7.952], [6.833, 1.598, 10.934], [9.218, 4.289, 10.054], [8.53, 3.355, 15.074], [5.016, 5.669, 5.902], [3.93, 6.607, 8.378], [7.856, 2.643, 11.647], [1.25, 7.396, 9.206], [0.084, 2.735, 11.602], [9.648, 1.973, 6.219], [4.716, 5.544, 7.48], [0.87, 0.54, 10.571], [10.43, 6.488, 8.936], [6.643, 5.344, 5.818], [5.637, 10.237, 8.742], [2.336, 6.854, 8.136], [2.965, 3.714, 7.362], [6.07, 1.26, 8.373], [5.772, 0.937, 11.975], [5.084, 7.466, 13.501], [10.417, 3.417, 6.429], [4.815, 8.59, 6.422], [4.483, 0.414, 15.576], [9.85, 0.458, 8.462], [9.492, 9.153, 10.56], [7.612, 0.363, 10.208], [2.449, 1.777, 12.278], [1.849, 7.247, 10.715], [3.967, 4.629, 5.156], [7.546, 1.38, 7.726], [0.984, 8.976, 9.027], [7.85, 7.723, 14.149], [3.644, 0.997, 6.637], [3.87, 9.921, 6.207], [9.304, 4.615, 6.198], [2.326, 5.172, 12.13], [1.226, 3.705, 5.447], [9.061, 5.771, 9.437], [9.23, 3.58, 11.503], [8.76, 9.914, 6.38], [3.258, 1.998, 5.391], [10.499, 10.071, 9.653], [3.806, 0.082, 13.91], [5.997, 2.235, 9.688], [6.037, 4.272, 15.138], [0.909, 0.795, 15.317], [2.073, 2.758, 8.314], [8.592, 1.115, 16.3], [3.269, 9.084, 22.023], [10.25, 2.518, 15.798], [2.952, 0.125, 18.58], [1.516, 7.97, 22.308], [3.34, 2.981, 18.22], [5.951, 0.772, 14.564], [5.661, 0.248, 16.851], [3.889, 7.663, 17.984], [8.418, 8.286, 20.183], [5.107, 2.771, 20.288], [6.445, 3.42, 17.736], [7.031, 10.179, 20.111], [3.261, 6.523, 19.571], [5.18, 0.246, 19.757], [10.267, 0.057, 23.411], [8.516, 4.154, 23.837], [5.015, 4.154, 23.844], [10.198, 3.682, 19.019], [8.518, 1.348, 23.786], [1.519, 9.408, 23.835], [5.008, 7.908, 20.204], [9.179, 8.569, 17.345], [1.538, 2.305, 20.196], [10.266, 9.084, 22.022], [8.516, 9.406, 23.837], [5.016, 6.597, 23.787], [3.268, 5.304, 23.413], [10.264, 1.307, 21.826], [3.269, 0.053, 23.414], [1.514, 6.598, 23.78], [8.346, 2.665, 20.274], [1.513, 1.35, 23.784], [3.457, 1.696, 19.681], [10.452, 8.475, 18.987], [8.014, 5.386, 19.861], [6.767, 0.055, 23.413], [3.269, 3.834, 22.022], [8.515, 2.719, 22.311], [1.153, 8.419, 17.228], [6.763, 3.835, 22.024], [3.268, 1.307, 21.831], [5.017, 9.405, 23.84], [10.069, 5.293, 20.057], [6.761, 6.558, 21.831], [1.627, 7.822, 20.11], [6.764, 9.086, 22.021], [1.722, 5.127, 19.814], [10.266, 6.556, 21.827], [8.515, 7.97, 22.311], [6.765, 5.303, 23.415], [1.634, 3.962, 18.098], [2.885, 5.541, 17.45], [6.703, 3.785, 19.628], [3.765, 1.85, 15.701], [4.572, 9.503, 18.196], [1.52, 4.156, 23.837], [3.268, 6.558, 21.83], [5.02, 1.348, 23.789], [8.322, 0.495, 18.936], [8.518, 6.595, 23.781], [7.818, 9.875, 16.889], [10.11, 1.69, 19.479], [10.268, 3.832, 22.022], [5.017, 7.967, 22.312], [1.518, 2.718, 22.31], [10.268, 5.304, 23.41], [10.183, 6.466, 18.547], [6.724, 6.966, 19.326], [4.462, 7.121, 14.931], [5.016, 2.717, 22.314], [6.765, 1.309, 21.829], [1.187, 6.468, 14.874], [2.749, 7.421, 16.11], [0.903, 5.02, 13.488], [1.049, 3.256, 14.368], [0.387, 10.379, 19.0], [0.648, 1.966, 17.601], [7.662, 4.851, 14.156], [7.497, 8.872, 15.185], [5.591, 8.991, 13.158], [10.163, 6.554, 16.396], [5.209, 5.137, 16.972], [6.607, 6.766, 13.53], [6.73, 6.453, 17.469], [0.247, 4.406, 16.59], [6.788, 2.384, 15.898], [1.503, 0.016, 17.128], [3.521, 9.689, 16.264], [6.617, 8.993, 18.462], [5.223, 5.406, 19.381], [2.343, 1.677, 14.21]]}, "structure_after_r2SCAN": {"cell_angstrom": [10.5, 10.5, 29.0], "elements": "O Si O Si O O O Si O O Si Si O O Si Si O Si O Si O O O O O O Si O O Si Si O Si O O O O O O O O O Si O Si Si Si Si O O O O O O O O Si Si O O O O Si Si O O Si O O O O Si O O Hf O Hf O O O O O O O Hf Hf O Hf O O O O O O O O O O O Hf O Hf O O O Hf Hf O Hf O Hf O O O O Hf O O O O O Hf Hf Hf O Hf O Hf O O O O O Hf Hf O Hf Hf Hf O Hf O Hf O O Lu Sc O O O Sc O O Lu Lu O O O Lu Sc O O O Sc", "tags": "10011010111001110001011000111001110010000001100101111000100010110011111012112111111111122212211122222221211122212221212122211111222121122221112211111111111111111111", "positions_angstrom": [[8.7, 6.494, 14.885], [8.084, 5.656, 6.583], [2.458, 1.23, 7.78], [5.348, 0.095, 13.242], [4.016, 6.084, 9.928], [4.621, 7.228, 5.488], [2.182, 2.808, 9.902], [8.967, 0.831, 7.168], [4.162, 7.08, 12.263], [6.884, 8.568, 10.828], [1.446, 1.969, 11.1], [7.81, 8.662, 6.785], [7.625, 8.585, 8.418], [8.55, 6.662, 10.694], [3.1, 6.331, 11.282], [6.89, 9.525, 9.532], [8.011, 5.58, 8.212], [2.859, 3.557, 5.75], [8.404, 7.239, 6.256], [8.427, 8.166, 11.247], [5.014, 1.647, 7.226], [8.654, 8.246, 12.847], [9.312, 4.657, 12.742], [6.356, 9.006, 6.153], [0.539, 3.223, 7.948], [4.599, 8.04, 7.952], [6.855, 1.618, 10.926], [9.239, 4.302, 10.064], [8.598, 3.361, 15.099], [5.016, 5.669, 5.902], [3.93, 6.607, 8.378], [7.883, 2.66, 11.641], [1.251, 7.397, 9.207], [0.106, 2.744, 11.614], [9.648, 1.973, 6.219], [4.716, 5.544, 7.48], [0.876, 0.552, 10.566], [10.43, 6.488, 8.936], [6.643, 5.344, 5.818], [5.637, 10.237, 8.742], [2.336, 6.854, 8.136], [2.965, 3.714, 7.362], [6.07, 1.26, 8.373], [5.793, 0.98, 11.981], [5.106, 7.506, 13.483], [10.417, 3.417, 6.429], [4.815, 8.59, 6.422], [4.556, 0.46, 15.578], [9.85, 0.458, 8.462], [9.496, 9.17, 10.574], [7.616, 0.368, 10.209], [2.466, 1.776, 12.281], [1.856, 7.246, 10.715], [3.967, 4.629, 5.156], [7.546, 1.38, 7.726], [0.984, 8.976, 9.027], [7.874, 7.716, 14.164], [3.644, 0.997, 6.637], [3.87, 9.921, 6.207], [9.304, 4.615, 6.198], [2.357, 5.195, 12.156], [1.226, 3.705, 5.447], [9.061, 5.778, 9.439], [9.257, 3.596, 11.511], [8.76, 9.914, 6.38], [3.258, 1.998, 5.391], [10.505, 10.076, 9.653], [3.867, 0.136, 13.935], [6.01, 2.244, 9.682], [6.104, 4.258, 15.202], [1.021, 0.872, 15.355], [2.073, 2.758, 8.314], [8.683, 1.106, 16.361], [3.342, 9.085, 22.076], [10.328, 2.555, 15.833], [3.006, 0.17, 18.609], [1.59, 7.971, 22.361], [3.408, 3.018, 18.278], [6.038, 0.768, 14.568], [5.738, 0.292, 16.864], [3.874, 7.742, 18.067], [8.493, 8.296, 20.227], [5.176, 2.789, 20.344], [6.535, 3.393, 17.809], [7.08, 10.173, 20.156], [3.332, 6.557, 19.631], [5.247, 0.277, 19.768], [10.34, 0.058, 23.464], [8.589, 4.156, 23.89], [5.088, 4.155, 23.898], [10.272, 3.706, 19.073], [8.592, 1.35, 23.839], [1.592, 9.41, 23.888], [5.098, 7.914, 20.272], [9.205, 8.544, 17.398], [1.609, 2.316, 20.247], [10.339, 9.086, 22.075], [8.588, 9.408, 23.89], [5.089, 6.598, 23.84], [3.341, 5.305, 23.466], [10.337, 1.308, 21.879], [3.342, 0.055, 23.467], [1.587, 6.6, 23.833], [8.419, 2.69, 20.326], [1.586, 1.351, 23.836], [3.525, 1.716, 19.725], [10.518, 8.494, 19.028], [8.082, 5.412, 19.885], [6.84, 0.056, 23.466], [3.342, 3.836, 22.075], [8.588, 2.72, 22.364], [1.191, 8.464, 17.253], [6.836, 3.837, 22.077], [3.342, 1.309, 21.884], [5.09, 9.407, 23.893], [10.135, 5.312, 20.103], [6.834, 6.559, 21.884], [1.685, 7.845, 20.166], [6.837, 9.087, 22.074], [1.796, 5.157, 19.849], [10.339, 6.558, 21.88], [8.588, 7.971, 22.364], [6.838, 5.305, 23.468], [1.7, 4.001, 18.139], [2.966, 5.565, 17.468], [6.774, 3.796, 19.694], [3.887, 1.926, 15.705], [4.633, 9.565, 18.202], [1.592, 4.158, 23.89], [3.341, 6.559, 21.882], [5.093, 1.35, 23.842], [8.38, 0.494, 19.009], [8.591, 6.597, 23.834], [7.879, 9.865, 16.92], [10.181, 1.707, 19.522], [10.341, 3.834, 22.075], [5.09, 7.969, 22.365], [1.591, 2.72, 22.363], [10.341, 5.306, 23.463], [10.288, 6.474, 18.588], [6.785, 6.972, 19.346], [4.464, 7.202, 14.91], [5.089, 2.719, 22.367], [6.838, 1.311, 21.882], [1.218, 6.494, 14.927], [2.799, 7.441, 16.154], [0.927, 5.074, 13.51], [1.109, 3.316, 14.392], [0.442, 10.401, 19.021], [0.717, 1.997, 17.648], [7.695, 4.836, 14.173], [7.546, 8.873, 15.206], [5.625, 9.021, 13.135], [10.198, 6.578, 16.431], [5.237, 5.05, 17.049], [6.619, 6.776, 13.554], [6.728, 6.433, 17.5], [0.305, 4.43, 16.635], [6.869, 2.369, 15.952], [1.562, 0.052, 17.157], [3.588, 9.75, 16.283], [6.664, 9.004, 18.487], [5.289, 5.42, 19.436], [2.426, 1.766, 14.223]]}, "run_times": ["melt and quench of 2 cells with the learned potential PET-MAD, 64 runs (164 atoms): 2,068 to 5,318 s each on 4 vCPUs (AMD EPYC, Intel Xeon).", "r²SCAN relaxation, 128 runs (164 atoms): 130 to 958 s each on 16 vCPUs (AMD EPYC, Intel Xeon).", "HSE06 single point, 4 runs (164 atoms): 495 to 709 s each on 16 vCPUs (AMD EPYC)."]}